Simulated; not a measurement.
{"formula": "Sr2HfSnO6", "space_group": "Fm-3m", "property": "Mössbauer parameters", "of": {"nucleus": "119Sn"}, "method": {"name": "r²SCAN", "program": "dft", "known_error": "In our tests its isomer shifts missed 27 measured ones by 0.12 mm/s on average, and its splittings were typically a quarter off, and too large for tin(II)."}, "notes": ["The parameters are for atoms at rest. Velocities are for the γ ray of 23.87 keV.", "The isomer shift is against CaSnO₃ or SnO₂, from the density at the nucleus by a straight line that is fitted to the measured shifts of 27 sites. How well it ranks similar crystals hasn't been tested.", "The values leave out spin–orbit coupling.", "The remaining notes are on the crystal's structure and ground state.", "The gap in r²SCAN is typically 20 to 30% too narrow, by our tests."], "structure": {"cell": {"a": 8.175}, "sites": [["Sr", "8c", 0.25, 0.25, 0.25], ["Hf", "4a", 0, 0, 0], ["Sn", "4b", 0.5, 0.5, 0.5], ["O", "24e", 0.251, 0, 0]], "relaxed_in": "r²SCAN", "starting_structure": "a calculated one from the Alexandria database"}, "values": {"sites": {"Sn": {"isomer_shift_mm_per_s": -0.03, "quadrupole_splitting_mm_per_s": 0}}}, "ground_state": {"method": "r²SCAN", "program": "dft", "energy_above_hull_meV_per_atom": 29, "magnetic_order": "none"}, "notes_on_the_results": {"notes": ["By Löwdin's projections, Sn's valence shell holds 0.73 s and 1.52 p electrons. These counts move charge from anions to cations, so they compare only between sites with like neighbours, and to about 0.03 electron. In a few test crystals an s electron was worth about +3.6 mm/s of shift, and a p electron −0.4.", "The remaining notes are on the crystal's structure and ground state.", "The crystal lies 29 meV per atom above another structure of this formula, one from Alexandria in space group P2_1/c."]}, "run_times": {"this_property": ["r²SCAN single point with electric field gradients (10 atoms, 7×7×7 k-mesh): 5 s on 4 vCPUs (AMD EPYC).", "r²SCAN single point (10 atoms, 7×7×7 k-mesh): 5 s on 4 vCPUs (AMD EPYC).", "Together these used 40 vCPU-seconds."]}}